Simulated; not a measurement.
{"formula": "LiTa3O8", "space_group": "C2/c", "property": "infrared spectrum", "method": {"name": "r²SCAN, from the harmonic vibrations at Γ and the Born charges", "program": "dft", "known_error": "In our tests of r²SCAN on 200 measured infrared and Raman lines of 41 crystals, half of the frequencies were within 1.6% and nine in ten within 7%, soft ones worst, but no intensity was compared with a measurement."}, "notes": ["By symmetry, the optical modes are 17Ag + 19Bg, seen in Raman spectra alone; and 16Au + 17Bu, seen in infrared spectra alone.", "The lines are at their harmonic, transverse frequencies. Stability away from Γ wasn't calculated. Only some are described one by one, mostly the strongest. Intensities are areas, averaged over directions and for a mole of the formula as it's written. A relative one has the largest as 100, and is null where symmetry forbids the line. Brackets give the direction of the field that is absorbed. Only the main shares of the kinetic energy are given. A line with no motion named may still stretch bonds.", "The values leave out spin–orbit coupling.", "The remaining notes are on the crystal's structure and ground state.", "In a wide-gap oxide of Ti, V, Nb, Ta, Mo or W, the gap in r²SCAN is typically 0 to 15% below the measured edge of absorption, by our tests."], "caution": "The crystal's structure or ground state is in some doubt; see the notes after the results.", "structure": {"cell": {"a": 9.429, "b": 11.564, "c": 5.044, "beta": 90.94}, "sites": [["Li", "4e", 0, 0.1572, 0.25], ["Ta", "4e", 0, 0.6692, 0.25], ["Ta", "8f", 0.2406, 0.0868, 0.7463], ["O", "8f", 0.1167, 0.197, 0.6048], ["O", "8f", 0.1165, 0.3219, 0.0754], ["O", "8f", 0.1325, 0.4366, 0.5818], ["O", "8f", 0.1461, 0.0491, 0.064]], "relaxed_in": "r²SCAN", "starting_structure": "a calculated one from the Materials Project"}, "values": {"infrared_active_lines": 33, "strongest_line_cm-1": 594, "its_intensity_km_per_mol": 3178, "total_intensity_km_per_mol": 17689, "highest_polar_longitudinal_frequency_cm-1": 908, "lines": [{"frequency_cm-1": 63, "symmetry": "Bg", "relative_intensity": null, "raman_active": true, "kinetic_energy": "Ta 94%"}, {"frequency_cm-1": 217, "symmetry": "Bu (⊥ b)", "relative_intensity": 31, "raman_active": false, "kinetic_energy": "O 85%"}, {"frequency_cm-1": 250, "symmetry": "Bu (⊥ b)", "relative_intensity": 55, "raman_active": false, "kinetic_energy": "O 72%"}, {"frequency_cm-1": 260, "symmetry": "Bu (⊥ b)", "relative_intensity": 33, "raman_active": false, "kinetic_energy": "Li 71%, O 24%"}, {"frequency_cm-1": 303, "symmetry": "Au (∥ b)", "relative_intensity": 32, "raman_active": false, "kinetic_energy": "O 77%, Ta 23%"}, {"frequency_cm-1": 491, "symmetry": "Bu (⊥ b)", "relative_intensity": 34, "raman_active": false, "kinetic_energy": "O 89%", "motion": "stretches Ta–O"}, {"frequency_cm-1": 567, "symmetry": "Bu (⊥ b)", "relative_intensity": 59, "raman_active": false, "kinetic_energy": "O 98%", "motion": "stretches Ta–O"}, {"frequency_cm-1": 594, "symmetry": "Bu (⊥ b)", "relative_intensity": 100, "raman_active": false, "kinetic_energy": "O 95%", "motion": "stretches Ta–O"}, {"frequency_cm-1": 635, "symmetry": "Au (∥ b)", "relative_intensity": 41, "raman_active": false, "kinetic_energy": "O 97%", "motion": "stretches Ta–O"}, {"frequency_cm-1": 913, "symmetry": "Ag", "relative_intensity": null, "raman_active": true, "kinetic_energy": "O 98%", "motion": "stretches Ta–O"}], "all_absorbing_lines_cm-1": [129, 140, 166, 168, 177, 193, 199, 217, 226, 250, 253, 260, 289, 303, 304, 327, 336, 355, 390, 423, 423, 444, 459, 491, 532, 567, 594, 612, 635, 643, 839, 858, 895], "their_relative_intensities": [2, 3, 10, 6, 3, 9, 19, 31, 7, 55, 2, 33, 0, 32, 14, 2, 16, 4, 2, 6, 7, 9, 29, 34, 12, 59, 100, 0, 41, 1, 5, 1, 2]}, "ground_state": {"method": "r²SCAN", "program": "dft", "energy_above_hull_meV_per_atom": 0, "magnetic_order": "none"}, "notes_on_the_results": {"notes": ["The Born charges, as means over directions and each element's atoms, are 1.32 for Li, 6.69 for Ta and −2.67 for O.", "The remaining notes are on the crystal's structure and ground state.", "Learned potentials relaxed some other structures of this formula and put them higher, and DFT didn't calculate them, so one may still be lower."]}, "run_times": {"this_property": ["r²SCAN DFPT Γ-point phonons, permittivity and Born charges with their ground state (24 atoms, 36 k-points, 288-point k-mesh for the field's response in a reduced basis): 26 min on 16 vCPUs (Intel Xeon)."]}}